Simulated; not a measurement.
{"material": "amorphous Si₁O₁.₇₁N₀.₁₉ on GaAs", "family": "amorphous insulators on silicon, germanium and other cubic channels", "design": {"channel": "GaAs", "host": "Si", "guest": "Si", "share": 0.1, "nitrogen": 0.1}, "what": "one periodic stack of amorphous Si₁O₁.₇₁N₀.₁₉ and GaAs(001), with two interfaces", "formula": "Ga48As40N10O99Si51", "method": "A stack is periodic, with two abrupt interfaces on GaAs(001), and has no native oxide, interlayer, hydrogen or fixed charge. Both of the channel's faces end in Ga. The insulator has just enough extra anions to take the electrons of the faces' cut bonds. The insulator was melted and quenched between the faces by the learned potential PET-MAD, with every mass set to 25 u, under restraints that keep the channel whole, its back bonds free of anions, the anions apart and the film unpolarised. Then r²SCAN relaxed it for up to about eight steps at one k-point, with the channel's inner planes held, and lined up the two sides by the potentials at their atoms. The insulator's edges are medians over 6 cells of the glass alone, which PET-MAD quenched and r²SCAN relaxed. They are from PBE0 with 1/ε∞ of exact exchange, in one snapshot of PET-MAD's zero-point and 300 K vibrations. The channel's edges are HSE06's at r²SCAN's lattice, with the valence edge raised as spin–orbit coupling raises r²SCAN's. The code is our DFT code, but for the channel's lattice and spin–orbit shift and the glass's ε∞, which are VASP's.", "check_against_measurements": {"summary": "This method failed its check, against internal photoemission from one group on 12 channels and photoemission from seven groups on silicon. Between channels, a change in the insulator's conduction edge over the channel's valence edge was 0.68 eV off (root mean square), where 0.5 was allowed and predicting no change gives 0.70. A change of insulator was 0.69 eV off for electrons, against 0.64, and 0.87 for holes, against 0.92. Without silica, both were about twice as far off as predicting no change. Against internal photoemission, the conduction edges of insulators other than silica lay 0.5 eV too low on silicon, on average, and 0.5 eV too high on germanium. Barriers for holes were 0.7 eV too high on average, and Al₂O₃'s and HfO₂'s on silicon 0.9 to 2.3 eV too high. Nine of the alloy channels weren't compared, SiGe among them. The channel's gap, which the barrier for electrons subtracts, is unchecked, as are the density, the permittivity and the bonds.", "properties": {}}, "caveats": ["The potential feels no long-range field, and it sets where the ions near the interface end up, and so the interface's dipole. Melting eight pairs again in r²SCAN moved their mean barriers by up to 0.7 eV, and the standard errors leave that out.", "A stack has a gap if r²SCAN gives it over 0.3 eV at its one k-point. The others are averaged in, and the mean is unsound if they are the majority.", "By our own rule, a cell is partly crystallised if its cations' strongest Bragg peak is over half a perfect crystal's. Glassy ones have 0.15 to 0.4 of it, and some lie between.", "The hybrid's gaps of these glasses can miss those of real films by about 2 eV either way. Silica's is 9.9 eV against a measured 8.9 (Afanas'ev and Stesmans, 2000)."], "this_stack": {"electron_barrier_ev": 3.473, "hole_barrier_ev": 3.841, "r2scan_gap_at_one_k_point_ev": 1.594}, "mean_of_all_stacks": {"electron_barrier_ev": 3.853, "hole_barrier_ev": 3.462, "percent_with_a_gap": 70.0}, "partly_crystallised": false, "strongest_bragg_peak_of_the_cations": 0.177, "mean_atom_of_the_channel_faces": {"bonds_to_insulator_anions": 1.938, "bonds_to_insulator_cations": 0.062, "bonds_along_the_face": 0.125, "share_with_under_four_bonds": 0.125}, "largest_force_left_ev_angstrom": 0.718, "quench_ps": 13.8, "structure_from_learned_potential": {"lattice_angstrom": [[11.336, 0.0, 0.0], [0.0, 11.336, 0.0], [0.0, 0.0, 33.233]], "sites_fractional": [["Ga", 0.9799, 0.9917, 0.417], ["Ga", 0.2505, 0.2813, 0.4341], ["Ga", 0.0426, 0.5311, 0.4379], ["Ga", 0.2352, 0.7509, 0.4294], ["Ga", 0.5575, 0.0624, 0.4168], ["Ga", 0.7216, 0.2041, 0.4228], ["Ga", 0.4881, 0.5041, 0.4267], ["Ga", 0.7849, 0.7663, 0.4255], ["As", 0.1228, 0.3854, 0.3868], ["As", 0.3721, 0.1415, 0.3863], ["As", 0.1269, 0.8775, 0.3819], ["As", 0.3698, 0.6339, 0.3842], ["As", 0.6295, 0.3813, 0.3879], ["As", 0.8657, 0.1228, 0.3754], ["As", 0.6323, 0.8755, 0.385], ["As", 0.8934, 0.6227, 0.3851], ["Ga", 0.0027, 0.2543, 0.342], ["Ga", 0.2549, 0.0088, 0.3429], ["Ga", 0.003, 0.7503, 0.3407], ["Ga", 0.2513, 0.5014, 0.3423], ["Ga", 0.5005, 0.2602, 0.3432], ["Ga", 0.7453, 0.9925, 0.3378], ["Ga", 0.5022, 0.7524, 0.3427], ["Ga", 0.7553, 0.5046, 0.344], ["As", 0.125, 0.125, 0.2985], ["As", 0.375, 0.375, 0.2985], ["As", 0.125, 0.625, 0.2985], ["As", 0.375, 0.875, 0.2985], ["As", 0.625, 0.125, 0.2985], ["As", 0.875, 0.375, 0.2985], ["As", 0.625, 0.625, 0.2985], ["As", 0.875, 0.875, 0.2985], ["Ga", 0.0, 0.0, 0.2558], ["Ga", 0.25, 0.25, 0.2558], ["Ga", 0.0, 0.5, 0.2558], ["Ga", 0.25, 0.75, 0.2558], ["Ga", 0.5, 0.0, 0.2558], ["Ga", 0.75, 0.25, 0.2558], ["Ga", 0.5, 0.5, 0.2558], ["Ga", 0.75, 0.75, 0.2558], ["As", 0.125, 0.375, 0.2132], ["As", 0.375, 0.125, 0.2132], ["As", 0.125, 0.875, 0.2132], ["As", 0.375, 0.625, 0.2132], ["As", 0.625, 0.375, 0.2132], ["As", 0.875, 0.125, 0.2132], ["As", 0.625, 0.875, 0.2132], ["As", 0.875, 0.625, 0.2132], ["Ga", 0.0, 0.25, 0.1706], ["Ga", 0.25, 0.0, 0.1706], ["Ga", 0.0, 0.75, 0.1706], ["Ga", 0.25, 0.5, 0.1706], ["Ga", 0.5, 0.25, 0.1706], ["Ga", 0.75, 0.0, 0.1706], ["Ga", 0.5, 0.75, 0.1706], ["Ga", 0.75, 0.5, 0.1706], ["As", 0.125, 0.125, 0.1279], ["As", 0.375, 0.375, 0.1279], ["As", 0.125, 0.625, 0.1279], ["As", 0.375, 0.875, 0.1279], ["As", 0.625, 0.125, 0.1279], ["As", 0.875, 0.375, 0.1279], ["As", 0.625, 0.625, 0.1279], ["As", 0.875, 0.875, 0.1279], ["Ga", 0.9962, 0.9995, 0.0875], ["Ga", 0.249, 0.2538, 0.0879], ["Ga", 0.996, 0.5045, 0.0883], ["Ga", 0.2529, 0.7477, 0.0822], ["Ga", 0.4922, 0.0009, 0.0847], ["Ga", 0.7401, 0.2568, 0.0869], ["Ga", 0.4971, 0.5072, 0.0826], ["Ga", 0.7537, 0.7431, 0.0837], ["As", 0.1237, 0.3835, 0.0495], ["As", 0.3627, 0.1322, 0.0429], ["As", 0.1073, 0.8749, 0.043], ["As", 0.3878, 0.6372, 0.0361], ["As", 0.6231, 0.3736, 0.0396], ["As", 0.8669, 0.1291, 0.047], ["As", 0.6167, 0.8662, 0.0429], ["As", 0.886, 0.6194, 0.0404], ["Ga", 0.9959, 0.2596, 0.0109], ["Ga", 0.1953, 0.0392, 0.0079], ["Ga", 0.9881, 0.7582, 0.9929], ["Ga", 0.2513, 0.4997, 0.0048], ["Ga", 0.4996, 0.2382, 0.9988], ["Ga", 0.7231, 0.0183, 0.0095], ["Ga", 0.5208, 0.7924, 0.9803], ["Ga", 0.7829, 0.4715, 0.0006], ["Si", 0.432, 0.9086, 0.4806], ["O", 0.9176, 0.5979, 0.7667], ["O", 0.5117, 0.5788, 0.7243], ["O", 0.224, 0.1442, 0.8465], ["O", 0.7394, 0.8867, 0.6917], ["Si", 0.0019, 0.3092, 0.5924], ["O", 0.5653, 0.4738, 0.6362], ["O", 0.2202, 0.1144, 0.7156], ["O", 0.2221, 0.6581, 0.6731], ["O", 0.4451, 0.3188, 0.5936], ["O", 0.0215, 0.1066, 0.4517], ["O", 0.4593, 0.3239, 0.5158], ["O", 0.5363, 0.1994, 0.7414], ["O", 0.6972, 0.571, 0.7696], ["O", 0.3174, 0.3936, 0.9011], ["O", 0.296, 0.6036, 0.5977], ["O", 0.0878, 0.3822, 0.9243], ["O", 0.5769, 0.6871, 0.9456], ["Si", 0.3099, 0.9587, 0.6114], ["O", 0.9365, 0.2691, 0.7148], ["O", 0.805, 0.5034, 0.5269], ["O", 0.8172, 0.7881, 0.6234], ["O", 0.3095, 0.7793, 0.9397], ["Si", 0.2191, 0.0896, 0.8908], ["O", 0.1852, 0.6949, 0.5366], ["O", 0.8739, 0.4375, 0.8995], ["Si", 0.8112, 0.5961, 0.7971], ["O", 0.2446, 0.9864, 0.9613], ["O", 0.5575, 0.1434, 0.5504], ["Si", 0.5586, 0.5445, 0.7682], ["O", 0.708, 0.9559, 0.9519], ["Si", 0.2953, 0.6552, 0.8588], ["O", 0.6116, 0.7826, 0.8546], ["O", 0.0471, 0.8544, 0.5027], ["Si", 0.4849, 0.0231, 0.5582], ["N", 0.4347, 0.7013, 0.5399], ["Si", 0.7703, 0.4313, 0.5662], ["Si", 0.0594, 0.0371, 0.6125], ["O", 0.3174, 0.8535, 0.46], ["O", 0.3731, 0.4027, 0.4491], ["O", 0.5022, 0.2895, 0.8723], ["O", 0.3138, 0.7069, 0.7477], ["O", 0.0743, 0.0258, 0.6615], ["Si", 0.6178, 0.2083, 0.8645], ["Si", 0.4505, 0.3489, 0.9133], ["Si", 0.588, 0.0357, 0.9409], ["O", 0.6159, 0.1033, 0.8992], ["O", 0.5222, 0.5753, 0.4736], ["Si", 0.761, 0.4464, 0.8684], ["Si", 0.5443, 0.6829, 0.5036], ["O", 0.9732, 0.4953, 0.6994], ["O", 0.6315, 0.1407, 0.8215], ["O", 0.9196, 0.9895, 0.945], ["O", 0.7281, 0.515, 0.9531], ["O", 0.8109, 0.2182, 0.4676], ["O", 0.5654, 0.9075, 0.5715], ["O", 0.5554, 0.038, 0.6864], ["O", 0.8084, 0.7204, 0.8214], ["O", 0.3137, 0.772, 0.8285], ["O", 0.1846, 0.8738, 0.712], ["Si", 0.3226, 0.5939, 0.6452], ["Si", 0.2076, 0.7323, 0.715], ["O", 0.8223, 0.4841, 0.8267], ["O", 0.9589, 0.648, 0.5184], ["Si", 0.1935, 0.0, 0.6885], ["O", 0.4352, 0.6705, 0.6603], ["O", 0.9333, 0.2119, 0.9206], ["O", 0.1908, 0.6522, 0.8908], ["O", 0.3423, 0.3175, 0.7315], ["O", 0.0041, 0.3594, 0.6383], ["Si", 0.3493, 0.6747, 0.7931], ["Si", 0.5768, 0.1806, 0.6942], ["O", 0.4849, 0.0274, 0.4623], ["Si", 0.6436, 0.5882, 0.6251], ["O", 0.4279, 0.6397, 0.8786], ["N", 0.673, 0.6615, 0.6702], ["O", 0.6657, 0.6704, 0.5285], ["O", 0.3952, 0.0597, 0.5941], ["O", 0.9088, 0.3666, 0.9767], ["O", 0.347, 0.4531, 0.6528], ["O", 0.5783, 0.6944, 0.6015], ["O", 0.4591, 0.2446, 0.9464], ["O", 0.0372, 0.1699, 0.598], ["N", 0.7189, 0.2119, 0.6896], ["N", 0.123, 0.6634, 0.4574], ["Si", 0.2508, 0.2173, 0.8077], ["O", 0.0916, 0.3744, 0.5605], ["Si", 0.45, 0.2933, 0.7619], ["Si", 0.6141, 0.5594, 0.9294], ["Si", 0.2218, 0.3363, 0.9319], ["O", 0.267, 0.3599, 0.9771], ["O", 0.9441, 0.9613, 0.5979], ["Si", 0.7464, 0.8264, 0.8463], ["O", 0.2777, 0.5688, 0.8189], ["N", 0.4973, 0.6363, 0.8025], ["O", 0.1761, 0.9741, 0.5938], ["O", 0.6355, 0.9773, 0.758], ["O", 0.0693, 0.1372, 0.9789], ["N", 0.6495, 0.5523, 0.8775], ["Si", 0.9258, 0.1518, 0.4848], ["Si", 0.9107, 0.8997, 0.5015], ["O", 0.3162, 0.9847, 0.8913], ["O", 0.7557, 0.533, 0.6018], ["N", 0.8348, 0.82, 0.538], ["N", 0.2219, 0.3015, 0.4914], ["Si", 0.1861, 0.7004, 0.9372], ["O", 0.8672, 0.3338, 0.5789], ["Si", 0.2116, 0.2536, 0.7306], ["O", 0.0694, 0.7763, 0.9458], ["O", 0.8046, 0.1341, 0.7668], ["Si", 0.4614, 0.376, 0.6379], ["O", 0.3991, 0.9618, 0.5252], ["O", 0.9984, 0.232, 0.5154], ["Si", 0.0116, 0.3642, 0.6863], ["O", 0.4939, 0.2654, 0.6668], ["O", 0.8117, 0.8461, 0.8897], ["Si", 0.3434, 0.3878, 0.4983], ["O", 0.6498, 0.3571, 0.5605], ["O", 0.5116, 0.4607, 0.935], ["Si", 0.9485, 0.3535, 0.9282], ["Si", 0.5496, 0.6511, 0.852], ["Si", 0.0065, 0.0958, 0.9349], ["O", 0.3042, 0.9802, 0.6591], ["O", 0.7211, 0.3074, 0.8678], ["Si", 0.8271, 0.8847, 0.9357], ["Si", 0.6151, 0.9322, 0.7119], ["Si", 0.706, 0.0521, 0.7918], ["O", 0.2317, 0.1968, 0.9222], ["O", 0.3114, 0.5037, 0.5242], ["N", 0.1507, 0.2523, 0.7764], ["O", 0.6108, 0.1173, 0.9826], ["O", 0.5398, 0.8109, 0.4803], ["O", 0.8965, 0.7147, 0.6951], ["O", 0.7591, 0.951, 0.822], ["Si", 0.5384, 0.6839, 0.6929], ["O", 0.0923, 0.6757, 0.7344], ["N", 0.4817, 0.9332, 0.9485], ["Si", 0.087, 0.3431, 0.5111], ["O", 0.8884, 0.0364, 0.5118], ["O", 0.1792, 0.5948, 0.9689], ["O", 0.145, 0.3328, 0.6975], ["Si", 0.8159, 0.2027, 0.7238], ["O", 0.3711, 0.8318, 0.603], ["Si", 0.3055, 0.6268, 0.5492], ["Si", 0.3393, 0.9199, 0.9346], ["Si", 0.0792, 0.7114, 0.5039], ["O", 0.3902, 0.2357, 0.8025], ["Si", 0.5295, 0.2846, 0.5557], ["Si", 0.8081, 0.6459, 0.5146], ["Si", 0.7828, 0.7632, 0.6711], ["Si", 0.86, 0.8569, 0.5845], ["O", 0.086, 0.0447, 0.899], ["O", 0.0255, 0.4367, 0.4815], ["O", 0.8752, 0.8905, 0.4518], ["O", 0.5332, 0.8146, 0.7131], ["O", 0.7884, 0.6652, 0.4666], ["O", 0.8425, 0.7894, 0.9705], ["Si", 0.4897, 0.7839, 0.5792], ["O", 0.526, 0.4073, 0.7756], ["Si", 0.968, 0.6196, 0.7224]]}, "structure_after_r2scan": {"lattice_angstrom": [[11.336, 0.0, 0.0], [0.0, 11.336, 0.0], [0.0, 0.0, 33.233]], "sites_fractional": [["Ga", 0.9864, 0.9948, 0.4177], ["Ga", 0.2415, 0.294, 0.4415], ["Ga", 0.0025, 0.5629, 0.453], ["Ga", 0.238, 0.7452, 0.4301], ["Ga", 0.597, 0.0362, 0.4225], ["Ga", 0.7296, 0.2063, 0.4258], ["Ga", 0.4881, 0.5025, 0.4267], ["Ga", 0.8166, 0.7522, 0.4243], ["As", 0.1437, 0.3579, 0.381], ["As", 0.3232, 0.1754, 0.3856], ["As", 0.1284, 0.8744, 0.3837], ["As", 0.3715, 0.6324, 0.3846], ["As", 0.6285, 0.3755, 0.39], ["As", 0.8678, 0.1229, 0.3768], ["As", 0.6545, 0.8577, 0.3852], ["As", 0.9113, 0.6019, 0.3827], ["Ga", 1.0, 0.2474, 0.3398], ["Ga", 0.2465, 0.006, 0.3426], ["Ga", 0.0055, 0.7516, 0.3405], ["Ga", 0.2553, 0.5043, 0.3409], ["Ga", 0.4974, 0.259, 0.3448], ["Ga", 0.7485, 0.9932, 0.338], ["Ga", 0.5041, 0.7511, 0.343], ["Ga", 0.7522, 0.4985, 0.3439], ["As", 0.125, 0.125, 0.2985], ["As", 0.375, 0.375, 0.2985], ["As", 0.125, 0.625, 0.2985], ["As", 0.375, 0.875, 0.2985], ["As", 0.625, 0.125, 0.2985], ["As", 0.875, 0.375, 0.2985], ["As", 0.625, 0.625, 0.2985], ["As", 0.875, 0.875, 0.2985], ["Ga", 0.0, 0.0, 0.2558], ["Ga", 0.25, 0.25, 0.2558], ["Ga", 0.0, 0.5, 0.2558], ["Ga", 0.25, 0.75, 0.2558], ["Ga", 0.5, 0.0, 0.2558], ["Ga", 0.75, 0.25, 0.2558], ["Ga", 0.5, 0.5, 0.2558], ["Ga", 0.75, 0.75, 0.2558], ["As", 0.125, 0.375, 0.2132], ["As", 0.375, 0.125, 0.2132], ["As", 0.125, 0.875, 0.2132], ["As", 0.375, 0.625, 0.2132], ["As", 0.625, 0.375, 0.2132], ["As", 0.875, 0.125, 0.2132], ["As", 0.625, 0.875, 0.2132], ["As", 0.875, 0.625, 0.2132], ["Ga", 0.0, 0.25, 0.1706], ["Ga", 0.25, 0.0, 0.1706], ["Ga", 0.0, 0.75, 0.1706], ["Ga", 0.25, 0.5, 0.1706], ["Ga", 0.5, 0.25, 0.1706], ["Ga", 0.75, 0.0, 0.1706], ["Ga", 0.5, 0.75, 0.1706], ["Ga", 0.75, 0.5, 0.1706], ["As", 0.125, 0.125, 0.1279], ["As", 0.375, 0.375, 0.1279], ["As", 0.125, 0.625, 0.1279], ["As", 0.375, 0.875, 0.1279], ["As", 0.625, 0.125, 0.1279], ["As", 0.875, 0.375, 0.1279], ["As", 0.625, 0.625, 0.1279], ["As", 0.875, 0.875, 0.1279], ["Ga", 0.9981, 0.9981, 0.0875], ["Ga", 0.25, 0.2544, 0.0871], ["Ga", 0.9981, 0.5031, 0.088], ["Ga", 0.2543, 0.7469, 0.0828], ["Ga", 0.4926, 0.0014, 0.0844], ["Ga", 0.7406, 0.2564, 0.0868], ["Ga", 0.4966, 0.508, 0.0831], ["Ga", 0.7539, 0.7439, 0.0836], ["As", 0.1312, 0.3894, 0.0481], ["As", 0.3684, 0.1342, 0.042], ["As", 0.1128, 0.8765, 0.0429], ["As", 0.3955, 0.6449, 0.0379], ["As", 0.6247, 0.3762, 0.0395], ["As", 0.872, 0.1306, 0.0476], ["As", 0.6186, 0.8681, 0.0412], ["As", 0.889, 0.6233, 0.041], ["Ga", 0.002, 0.2614, 0.0128], ["Ga", 0.2028, 0.0396, 0.0076], ["Ga", 0.9954, 0.7595, 0.9935], ["Ga", 0.2688, 0.5051, 0.0048], ["Ga", 0.5033, 0.2419, 0.9974], ["Ga", 0.7298, 0.022, 0.0099], ["Ga", 0.5382, 0.81, 0.9748], ["Ga", 0.7863, 0.4744, 0.0021], ["Si", 0.4305, 0.9097, 0.4719], ["O", 0.9355, 0.6086, 0.767], ["O", 0.5383, 0.5761, 0.7246], ["O", 0.2228, 0.1688, 0.8489], ["O", 0.7599, 0.8898, 0.6924], ["Si", 0.0053, 0.3114, 0.5942], ["O", 0.5806, 0.479, 0.6361], ["O", 0.2449, 0.1123, 0.714], ["O", 0.2425, 0.6583, 0.6719], ["O", 0.4633, 0.3204, 0.5943], ["O", 0.0292, 0.1072, 0.4535], ["O", 0.4655, 0.3216, 0.5165], ["O", 0.5445, 0.1969, 0.7414], ["O", 0.7194, 0.5517, 0.7727], ["O", 0.3298, 0.3942, 0.9017], ["O", 0.3292, 0.61, 0.5978], ["O", 0.1012, 0.3881, 0.9308], ["O", 0.5817, 0.6931, 0.943], ["Si", 0.3308, 0.965, 0.6073], ["O", 0.9492, 0.2783, 0.7164], ["O", 0.8229, 0.5187, 0.532], ["O", 0.8407, 0.79, 0.6245], ["O", 0.3256, 0.7905, 0.9365], ["Si", 0.2247, 0.1033, 0.8916], ["O", 0.2139, 0.7094, 0.5393], ["O", 0.8879, 0.4453, 0.9033], ["Si", 0.8311, 0.5994, 0.7982], ["O", 0.2538, 0.99, 0.9608], ["O", 0.5856, 0.1534, 0.5499], ["Si", 0.5791, 0.5391, 0.7691], ["O", 0.7151, 0.9586, 0.9509], ["Si", 0.3119, 0.6655, 0.8562], ["O", 0.6237, 0.7896, 0.8546], ["O", 0.0661, 0.8605, 0.5045], ["Si", 0.5096, 0.0321, 0.552], ["N", 0.4606, 0.7091, 0.5375], ["Si", 0.7824, 0.4373, 0.5685], ["Si", 0.0796, 0.0408, 0.6113], ["O", 0.3106, 0.838, 0.4675], ["O", 0.3727, 0.4075, 0.4517], ["O", 0.5196, 0.2984, 0.8705], ["O", 0.3392, 0.7064, 0.7453], ["O", 0.0973, 0.024, 0.6597], ["Si", 0.6374, 0.2197, 0.8634], ["Si", 0.4645, 0.3515, 0.912], ["Si", 0.6017, 0.0502, 0.9395], ["O", 0.6407, 0.1168, 0.8986], ["O", 0.5375, 0.5825, 0.4701], ["Si", 0.7824, 0.4565, 0.8698], ["Si", 0.5606, 0.6946, 0.4981], ["O", 0.0016, 0.4993, 0.7014], ["O", 0.6485, 0.1501, 0.8206], ["O", 0.9284, 0.9947, 0.9455], ["O", 0.738, 0.5274, 0.9549], ["O", 0.8193, 0.22, 0.4706], ["O", 0.585, 0.914, 0.5659], ["O", 0.5729, 0.0374, 0.6863], ["O", 0.8163, 0.7274, 0.8194], ["O", 0.3386, 0.7797, 0.8253], ["O", 0.2144, 0.8745, 0.7087], ["Si", 0.3468, 0.5967, 0.6456], ["Si", 0.2311, 0.7334, 0.7138], ["O", 0.8555, 0.4977, 0.8307], ["O", 0.9915, 0.6465, 0.5239], ["Si", 0.219, 0.0011, 0.6857], ["O", 0.4582, 0.6745, 0.6612], ["O", 0.9441, 0.2197, 0.9222], ["O", 0.2043, 0.6706, 0.8868], ["O", 0.3542, 0.3202, 0.7308], ["O", 0.0036, 0.3646, 0.6394], ["Si", 0.3737, 0.679, 0.7913], ["Si", 0.5914, 0.1801, 0.695], ["O", 0.4466, 0.9994, 0.434], ["Si", 0.6605, 0.5934, 0.6263], ["O", 0.4422, 0.6437, 0.8769], ["N", 0.692, 0.6669, 0.6705], ["O", 0.6917, 0.6916, 0.5161], ["O", 0.4114, 0.0625, 0.5857], ["O", 0.9144, 0.3702, 0.9794], ["O", 0.3652, 0.4554, 0.6532], ["O", 0.6039, 0.6999, 0.5992], ["O", 0.4754, 0.2422, 0.9435], ["O", 0.0498, 0.1746, 0.5994], ["N", 0.7335, 0.2124, 0.6914], ["N", 0.132, 0.6615, 0.4612], ["Si", 0.2554, 0.2221, 0.807], ["O", 0.0887, 0.3841, 0.5623], ["Si", 0.4593, 0.2921, 0.7619], ["Si", 0.6259, 0.565, 0.9291], ["Si", 0.2376, 0.3432, 0.9351], ["O", 0.2937, 0.3612, 0.9794], ["O", 0.9664, 0.9623, 0.5959], ["Si", 0.7587, 0.8322, 0.8461], ["O", 0.2961, 0.5774, 0.8165], ["N", 0.5201, 0.6377, 0.8015], ["O", 0.1956, 0.9814, 0.5907], ["O", 0.6556, 0.9837, 0.7581], ["O", 0.0764, 0.1392, 0.9805], ["N", 0.6668, 0.5593, 0.8776], ["Si", 0.9339, 0.1516, 0.4869], ["Si", 0.9287, 0.8989, 0.502], ["O", 0.323, 0.9999, 0.8896], ["O", 0.774, 0.5343, 0.6052], ["N", 0.859, 0.8129, 0.5391], ["N", 0.224, 0.313, 0.497], ["Si", 0.209, 0.7023, 0.9351], ["O", 0.8697, 0.3295, 0.5797], ["Si", 0.2267, 0.2508, 0.7282], ["O", 0.089, 0.764, 0.9492], ["O", 0.8243, 0.1388, 0.7682], ["Si", 0.4794, 0.3781, 0.6386], ["O", 0.4404, 0.9942, 0.5116], ["O", 0.0065, 0.2289, 0.5184], ["Si", 0.0265, 0.3666, 0.6869], ["O", 0.5117, 0.2677, 0.6672], ["O", 0.8251, 0.8502, 0.8893], ["Si", 0.3509, 0.3928, 0.5013], ["O", 0.6578, 0.3764, 0.5576], ["O", 0.5271, 0.462, 0.934], ["Si", 0.9611, 0.3599, 0.9318], ["Si", 0.5665, 0.6559, 0.8518], ["Si", 0.015, 0.102, 0.9363], ["O", 0.3274, 0.9895, 0.6547], ["O", 0.7407, 0.3185, 0.8658], ["Si", 0.8364, 0.8903, 0.9355], ["Si", 0.6352, 0.9347, 0.7127], ["Si", 0.7235, 0.0584, 0.7925], ["O", 0.2391, 0.2033, 0.9253], ["O", 0.3315, 0.5125, 0.5257], ["N", 0.1604, 0.2493, 0.7731], ["O", 0.6245, 0.1255, 0.9824], ["O", 0.545, 0.8196, 0.4727], ["O", 0.918, 0.7165, 0.695], ["O", 0.774, 0.9578, 0.8229], ["Si", 0.5596, 0.686, 0.6947], ["O", 0.1148, 0.6827, 0.7342], ["N", 0.4928, 0.9488, 0.9449], ["Si", 0.085, 0.3476, 0.5138], ["O", 0.8947, 0.0327, 0.5121], ["O", 0.229, 0.5843, 0.9598], ["O", 0.1591, 0.3221, 0.6931], ["Si", 0.8309, 0.2085, 0.7255], ["O", 0.3955, 0.8386, 0.6002], ["Si", 0.3325, 0.6363, 0.5496], ["Si", 0.3495, 0.9321, 0.9323], ["Si", 0.1059, 0.7195, 0.5076], ["O", 0.396, 0.2346, 0.802], ["Si", 0.545, 0.2915, 0.5554], ["Si", 0.8372, 0.6564, 0.5178], ["Si", 0.8035, 0.7663, 0.6722], ["Si", 0.8852, 0.8541, 0.5854], ["O", 0.0939, 0.0526, 0.8998], ["O", 0.0199, 0.4254, 0.4796], ["O", 0.8891, 0.8836, 0.4529], ["O", 0.5557, 0.8155, 0.7157], ["O", 0.8531, 0.649, 0.4672], ["O", 0.8538, 0.7919, 0.969], ["Si", 0.5148, 0.7903, 0.5769], ["O", 0.5362, 0.4047, 0.776], ["Si", 0.9908, 0.6246, 0.7232]]}, "definitions": "The barrier for holes is the channel's valence edge less the insulator's, and that for electrons is the insulator's conduction edge less the channel's. By our own rule, the glass's valence edge passes over one filled level for every 20 anions, which in oxides usually puts it 0.2 to 0.7 eV under the highest, and with nitrogen can put it further. Its conduction edge passes over up to as many empty levels that are spread over fewer than ten atoms.", "run_times": ["r²SCAN and HSE06 on the channel's crystal in our DFT code (8 atoms): 46 s on 16 vCPUs (Intel Xeon).", "melt, quench and vibrations of the glass with PET-MAD, 6 runs (119 atoms): 1,652 to 2,579 s each on 4 vCPUs (AMD EPYC).", "r²SCAN relaxation of the glass in our DFT code, 6 runs (119 atoms): 101 to 241 s each on 16 vCPUs (AMD EPYC, Intel Xeon).", "levels of the glass in our DFT code, once with HSE06 and twice with dielectric-dependent PBE0, 6 runs (119 atoms): 208 to 285 s each on 16 vCPUs (AMD EPYC).", "melt and quench of the insulator on the channel with PET-MAD, 10 runs (248 atoms): 570 to 1,931 s each on 16 vCPUs (AMD EPYC, Intel Xeon).", "r²SCAN relaxation of the stack in our DFT code, 10 runs (248 atoms): 221 to 701 s each on 16 vCPUs (AMD EPYC, Intel Xeon)."]}